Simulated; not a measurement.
{"formula": "Ti3V", "space_group": "Fm-3m", "property": "magnetic ground state among collinear orders", "method": {"name": "r²SCAN", "program": "dft", "known_error": "On metals of V to Ni other than oxides and halides in our tests, it told rightly whether a magnet has a net moment or is an antiferromagnet in 82 of 96, made strong magnets' net moments 14% too large on average, and gave moments to 13 of 22 that have no magnetic order. Its competing phases and elements may have used any of our builds. Put on one zero, their energies agreed within 0.13 meV per atom in nine of ten, but about one magnetic run in fifty ended in another state."}, "notes": ["The moments are spins alone, and a site's is that within a sphere whose radius is about 0.4 of its atom's shortest bond.", "A label such as Ti1 counts that element's sites, in the structure's order.", "Moments that are too large can reverse the polarisation's sign, as they do in iron.", "In our tests r²SCAN made most magnetic metals' net moments too large, a few by over half. A weak moment can be several times too large, and even a large one may not be real."], "caution": "Some of these results are doubtful; see the notes after them.", "values": {"magnetic_order": "ferrimagnetic", "kind_of_order_is_decided_in_this_method": true, "net_moment_μB_per_formula_unit": 0.26, "magnetisation_T": 0.044, "site_moments_μB": {"Ti1": -1.24, "Ti2": -0.33, "V": 2.25}, "spin_polarisation_at_fermi_level_percent": -40, "list_of_orders": [{"order": "the ground state's order (spins opposed in all of the Ti1–V pairs at 3.23 Å and none of the Ti1–Ti1 pairs at 4.57 Å)", "energy_meV_per_magnetic_atom": 0}, {"order": "spins opposed in 5/6 of the Ti1–V pairs at 3.23 Å and 1/3 of the Ti1–Ti1 pairs at 4.57 Å", "energy_meV_per_magnetic_atom": 71}, {"order": "spins opposed in 2/3 of the Ti1–V pairs at 3.23 Å and half of the Ti1–Ti1 pairs at 4.57 Å", "energy_meV_per_magnetic_atom": 144}]}, "structure": {"cell": {"a": 6.462}, "sites": [["Ti", "4a", 0, 0, 0], ["Ti", "8c", 0.25, 0.25, 0.25], ["V", "4b", 0.5, 0.5, 0.5]], "relaxed_in": "r²SCAN", "starting_structure": "a calculated one from the Open Quantum Materials Database"}, "ground_state": {"method": "r²SCAN", "program": "dft", "energy_above_hull_meV_per_atom": 0}, "notes_on_the_results": {"notes": ["By their coarse meshes of k-points, the list's energies can be several meV off.", "The polarisation is averaged over about 0.1 eV, and is negative since it favours the minority spin.", "The crystal's relaxation began in space group Pmmn with 8 atoms in the primitive cell, and ended within 0.03 Å of the higher symmetry of space group Fm-3m.", "Spins are opposed in all of the Ti1–V pairs at 3.23 Å and in none of the Ti1–Ti1 pairs at 4.57 Å.", "This is the lowest state found from 21 collinear starts. The list's distances and energies, per magnetic atom, are from rougher runs with fewer k-points, on the structure relaxed from parallel spins. Some spins of a parallel start turned over by themselves, so there is no relaxed parallel state to compare with. The list leaves out further states, from +147 up. The atoms that count as magnetic here are 1/3 of the Ti and all of the V."]}}